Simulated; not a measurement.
{"formula": "Ni5Sb", "space_group": "Cmme", "property": "altermagnetism and spin splitting", "method": {"name": "r²SCAN", "program": "dft", "known_error": "Its classing of a given order agreed with a second analysis for all 137 antiferromagnets in our tests, so it is as sure as the calculated order and structure."}, "notes": ["The values leave out spin–orbit coupling."], "caution": "The crystal's structure or ground state is in some doubt; see the notes after the results.", "structure": {"cell": {"a": 5.132, "b": 7.117, "c": 7.81}, "sites": [["Ni", "4a", 0.25, 0, 0], ["Ni", "4g", 0, 0.25, 0.181], ["Ni", "4g", 0, 0.25, 0.4948], ["Ni", "8l", 0.25, 0, 0.3447], ["Sb", "4g", 0, 0.25, 0.83]], "relaxed_in": "r²SCAN", "starting_structure": "a calculated one from the Alexandria database"}, "values": {"is_altermagnet": false, "largest_spin_moment_within_a_sphere_μB": 0.57}, "ground_state": {"method": "r²SCAN", "program": "dft", "energy_above_hull_meV_per_atom": 54, "magnetic_order": "antiferromagnetic", "kind_of_order_is_decided_in_this_method": false}, "notes_on_the_results": {"notes": ["In the calculated order, spins are parallel out to 3.60 Å, and opposed in all of the Ni2–Ni2 pairs at 3.82 Å and in none of the Ni2–Ni4 pairs at 4.31 Å. An element's sites are numbered as they come in the structure. The real crystal's pattern can be another.", "It isn't an altermagnet, since a translation takes one spin's atoms to the other's, which makes the two spins' bands the same at every k-point. None of the orders that were searched is one.", "The remaining notes are on the crystal's structure and ground state.", "The magnetic order is undecided, since the lowest states are too close to rank with confidence. DFT often gives a metal weak moments that the real one lacks, so this one's may not be real."]}}